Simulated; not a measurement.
{"formula": "BaAgAuGeSe4", "space_group": "C2", "property": "Seebeck coefficient against doping and temperature", "of": {"carriers": "electrons"}, "method": {"name": "Boltzmann equation at a constant relaxation time, on HSE06's bands with spin–orbit coupling, as our own script fitted them to its levels and r²SCAN's", "program": "The DFT code and BoltzTraP2 26.3.1", "known_error": "In our tests on 16 doped crystals with gaps under 1 eV in r²SCAN, it missed 66 measured coefficients by 20 μV/K in the median, and nine in ten by under 70."}, "notes": ["BoltzTraP2 interpolated the bands from 183 k-points that symmetry leaves distinct, and misses further points near the edges by about 1 meV.", "Each mass is that of one parabolic band with as many electrons and the same conductivity or Seebeck coefficient. Those are of the electrons alone, and count the undoped crystal's own among them.", "The values without an axis are for grains of all orientations side by side. In so low a symmetry the axes are the conductivity's principal ones, which are found anew at each doping and temperature.", "While one sign of carrier conducts, the coefficient depends on how the relaxation time changes with energy, and not on its length. The second set of values has scattering in proportion to the density of states, which in doped crystals missed measurements by more, nearly always falling short, and sometimes had the wrong sign.", "Doping only moves the Fermi level in the static crystal's bands, which is crude at 10²¹ per cm³. Phonon drag and polarons are left out, and whether the crystal can be so doped or so heated isn't calculated.", "The remaining notes are on the crystal's structure and ground state.", "r²SCAN+rVV10 puts Cu's and Ag's filled d levels too high, so such a compound's gap is typically 0.6 to 1.1 eV too narrow, and can close."], "caution": "Some of these results are doubtful; see the notes after them.", "values": {"net_doping_per_cm3": [1e+18, 1e+19, 1e+20, 1e+21], "seebeck_coefficient_microvolt_per_K": {"300 K": [-395, -204, -68, -44], "600 K": [-491, -297, -134, -70], "900 K": [-491, -367, -193, -88]}, "seebeck_coefficient_with_scattering_by_density_of_states_microvolt_per_K": {"300 K": [-347, -162, -32, 28], "600 K": [-432, -238, -71, 35], "900 K": [-390, -287, -107, 23]}, "seebeck_coefficient_by_axis_microvolt_per_K": {"best conducting": {"300 K": [-392, -202, -64, -51], "600 K": [-485, -290, -124, -77], "900 K": [-501, -354, -178, -93]}, "second": {"300 K": [-394, -204, -70, -37], "600 K": [-494, -300, -141, -62], "900 K": [-520, -376, -204, -79]}, "third": {"300 K": [-400, -209, -71, -41], "600 K": [-498, -304, -139, -69], "900 K": [-440, -373, -198, -90]}}, "conductivity_over_relaxation_time_1e18_per_ohm_m_s": {"300 K": [0.061, 0.61, 5.7, 41], "600 K": [0.059, 0.58, 5.5, 38], "900 K": [0.059, 0.54, 5.1, 34]}, "conductivity_over_relaxation_time_by_axis_1e18_per_ohm_m_s": {"best conducting": {"300 K": [0.076, 0.75, 6.8, 53], "600 K": [0.07, 0.7, 6.4, 48], "900 K": [0.067, 0.62, 5.6, 42]}, "second": {"300 K": [0.063, 0.62, 5.9, 37], "600 K": [0.061, 0.6, 5.8, 35], "900 K": [0.062, 0.57, 5.5, 31]}, "third": {"300 K": [0.044, 0.45, 4.5, 34], "600 K": [0.045, 0.45, 4.4, 31], "900 K": [0.049, 0.43, 4.1, 28]}}, "undoped_seebeck_coefficient_microvolt_per_K": {"600 K": 90, "900 K": 65}, "undoped_seebeck_coefficient_with_scattering_by_density_of_states_microvolt_per_K": {"600 K": 215, "900 K": 182}, "undoped_seebeck_coefficient_by_axis_microvolt_per_K": {"best conducting": {"600 K": 373, "900 K": 262}, "second": {"600 K": -103, "900 K": -65}, "third": {"600 K": -95, "900 K": -74}}, "undoped_conductivity_over_relaxation_time_1e18_per_ohm_m_s": {"600 K": 0.001, "900 K": 0.026}, "undoped_conductivity_over_relaxation_time_by_axis_1e18_per_ohm_m_s": {"best conducting": {"600 K": 0.0012, "900 K": 0.032}, "second": {"600 K": 0.001, "900 K": 0.025}, "third": {"600 K": 0.00086, "900 K": 0.022}}, "undoped_carriers_of_each_sign_per_cm3": {"600 K": 7800000000000000.0, "900 K": 2.1e+17}, "fermi_level_above_the_conduction_band_bottom_eV": {"300 K": [-0.05, 0.02, 0.16, 0.47], "600 K": [-0.16, -0.04, 0.14, 0.44], "900 K": [-0.3, -0.12, 0.1, 0.41]}, "conductivity_mass_in_electron_masses": {"300 K": [0.46, 0.46, 0.49, 0.68], "600 K": [0.48, 0.48, 0.51, 0.74], "900 K": [0.52, 0.52, 0.56, 0.83]}, "seebeck_mass_in_electron_masses": {"300 K": [0.46, 0.46, 0.5, 1.5], "600 K": [0.49, 0.5, 0.56, 1.2], "900 K": [0.57, 0.58, 0.65, 1.0]}, "highest_power_factor_over_relaxation_time_1e10_W_per_m_K2_s": {"300 K": 8.0, "600 K": 19, "900 K": 28}, "doping_at_that_power_factor_per_cm3": {"300 K": 1e+21, "600 K": 1e+21, "900 K": 7e+20}, "seebeck_coefficient_at_that_power_factor_microvolt_per_K": {"300 K": -44, "600 K": -71, "900 K": -105}, "with_a_coefficient_of_at_least_100_microvolt_per_K": {"highest_power_factor_over_relaxation_time_1e10_W_per_m_K2_s": {"300 K": 2.9, "600 K": 12}, "doping_at_that_power_factor_per_cm3": {"300 K": 3e+19, "600 K": 2e+20}, "seebeck_coefficient_at_that_power_factor_microvolt_per_K": {"300 K": -133, "600 K": -100}}, "gap_of_these_bands_eV": 0.81}, "structure": {"cell": {"a": 9.983, "b": 8.336, "c": 6.89, "beta": 131.18}, "sites": [["Ag", "2a", 0, 0, 0], ["Ba", "2b", 0, 0.6793, 0.5], ["Au", "2a", 0, 0.3456, 0], ["Ge", "2b", 0, 0.175, 0.5], ["Se", "4c", 0.1827, 0.3394, 0.8778], ["Se", "4c", 0.1869, 0.0111, 0.4899]], "relaxed_in": "r²SCAN+rVV10", "starting_structure": "a calculated one from the Open Quantum Materials Database"}, "ground_state": {"method": "r²SCAN+rVV10", "program": "dft", "energy_above_hull_meV_per_atom": 9, "magnetic_order": "none"}, "notes_on_the_results": {"notes": ["The bands are r²SCAN's, corrected by a fit to HSE06's own levels at 38 k-points. Near the edges the fit misses a point that is left out of it by about 1 meV, on average.", "The bands have a gap of 0.81 eV, against a gap of 0.39 eV in r²SCAN with spin–orbit coupling. HSE06 was made self-consistent on a thin k-mesh, which can widen a narrow gap by about 0.05 eV.", "Within 0.3 eV of their bottom, the conduction bands have minima at the zone-boundary point k = (0, 1, 0) (one valley) and at Γ (one valley, 0.19 eV higher). Here k is in the reciprocal axes of the conventional cell. Valleys with a barrier of under 15 meV between them count as one.", "The undoped crystal's own electrons and holes change the coefficient by 10 μV/K or more up to 10¹⁸ per cm³ at 900 K, and the second set's often at heavier doping and lower temperature too. Those values hang on the gap, and on giving electrons and holes the same relaxation time.", "The undoped values hang on the gap, and the coefficient above all on the assumption that electrons and holes have the same relaxation time. At 600 K they hold only for a perfect crystal, since a real one's defects can outnumber so few carriers. At 300 K the gap is too wide for the sums to give them.", "The highest power factor is sought among the dopings of 10¹⁷ to 10²¹ per cm³ that give the coefficient the carriers' own sign, and leave the Fermi level within 0.5 eV of the gap. At 300 K it is still rising at one of those limits. At 300 and 600 K its coefficient is under 100 μV/K in size, so the carriers' own conduction of heat would leave a poor thermoelectric."]}, "run_times": {"this_property": ["r²SCAN single point, 2 runs (8 atoms): 13 s (45 k-points) and 34 s (180 k-points) on 4 vCPUs (AMD EPYC).", "r²SCAN single point with band energies (8 atoms, 96 k-points, bands at 150 k-points): 18 s on 16 vCPUs (AMD EPYC).", "r²SCAN single point with band energies (8 atoms, 96 k-points, bands at 5 k-points): 22 s on 4 vCPUs (AMD EPYC).", "r²SCAN+SOC single point with band energies, 4 runs (8 atoms, 100 k-points): from 20 s (bands at 8 k-points) to 55 s (bands at 74 k-points) on 16 vCPUs (AMD EPYC), summing to 3.0 min.", "Gaussian-process model of a hybrid's correction to the bands, 3 runs: 1 s each on 4 vCPUs (AMD EPYC), summing to 3 s.", "HSE06+SOC single point with band energies, 2 runs (8 atoms, 16 k-points, light settings): 2.3 min (bands at 12 k-points) and 2.8 min (bands at 18 k-points) on 16 vCPUs (AMD EPYC).", "BoltzTraP2, band interpolation and Boltzmann transport (8 atoms, 4 bands, 183 irreducible k-points): 4 s on 4 vCPUs (AMD EPYC).", "BoltzTraP2, band interpolation and search for valleys (8 atoms, 4 bands, 183 irreducible k-points): 3 s on 4 vCPUs (AMD EPYC).", "Together these used 2.3 vCPU-hours."]}}